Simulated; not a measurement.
{"material": "ErPt₃ on 4H-SiC(000-1)", "family": "contacts to silicon carbide", "design": {"semiconductor": "4H-SiC", "face": "(000-1)", "contact": "ErPt3"}, "name": "ErPt₃ on 4H-SiC(000-1)", "semiconductor": "4H-SiC", "semiconductor_face": "(000-1)", "contact": "ErPt3", "contact_structure": "relaxed from COD 1524324", "contact_space_group": "Pm-3m", "spin": "none, so any magnetic order is left out", "terminating_element": null, "segregated_element": null, "method": "Periodic cells of alternating semiconductor and contact, each with two interfaces and its own orientation of the contact, which takes the strain. The learned potential PET-MAD chose each cell's endings and arrangement. Our DFT code then relaxed all but the semiconductor's middle in r²SCAN (PAW, 480 eV). That build's own runs of the bulk crystals set its energies and levels against tables of the crystals' lattices, energies of formation and HSE06 band edges. A barrier joins r²SCAN's Fermi level to the bulk's HSE06 band edges through the electrostatic potential in that middle, with spin–orbit coupling in the valence edge. It is the named face's, and the interface energy is the mean of that face's and the opposite one's. The interface energy is against the bulk semiconductor and the strained contact, whose strain energy is the learned potential's, at the chemical potentials given, which are in the middle of any range that is left free, and against the pure element for any added atoms. That with no reservoir has each cell at the potentials that favour it least, of those that the two crystals allow. A relaxation has settled once its forces are under 0.12 eV/Å and the next step promises under 0.03 eV, or once they are under 0.35 eV/Å and two steps have gained under 0.03 eV.", "check_against_measurements": {"summary": "This method failed its comparison with measurements on such contacts. Against 8 published barriers of cleanly laid or reacted contacts on bare 6H-SiC, it was 0.39 eV off (root mean square), and 0.18 eV too high on average. Seven more, on oxygen-covered 3C-SiC, were 0.71 eV too low. Over all 15, the difference between two contacts was 0.51 eV off, which is worse than the 0.41 eV of predicting none, and had the right sign in only 12 of 23 pairs that differ by 0.2 eV or more. Most compounds, and interface energies, are unchecked. The calculated gaps are 0.11 to 0.14 eV under the measured ones in Hara's thesis (Kyoto University). So these values are this method's, and aren't known to be a real contact's.", "properties": {}}, "notes": ["on this polar face the barrier is rough, as the potential's slope in the semiconductor's middle is followed in a straight line to the face", "the 4f electrons of Er are held in the core, as for a trivalent atom", "every interface is clean and at 0 K; the search lets the outer 3 to 4 Å of each crystal mix, which for a reactive metal can take up most or all of the contact, as that may be only 11 Å thick", "the search is short and can miss the lowest arrangement, and the barriers have no image lowering or band bending", "the k-mesh is shifted to leave out the zone's centre, so states at a band's very edge aren't sampled; a negative barrier means that the Fermi level lies in the band, and its size is rough", "VASP supplied the band edges' small steps from the k-mesh to the true extrema, and the spin–orbit shift", "the learned potential was given Y in place of Er", "the search could add or remove outer atoms, so the element that meets the contact needn't be the one that usually ends this face"], "caution": "Some of these results are doubtful; see the notes after them.", "electron_barrier_eV": 1.16, "hole_barrier_eV": 1.98, "hse06_band_gap_eV": 3.14, "interface_energy_J_per_m2": 0.98, "interface_energy_with_no_reservoir_J_per_m2": 1.96, "values_are": "means over the cells", "cells_without_a_result": 0, "barrier_standard_error_eV": 0.27, "barrier_standard_error_is": "from the 0.27 eV by which such a contact's cells usually scatter", "chemical_potentials_against_the_elements_eV": {"Si": -0.36, "C": -0.36, "Er": -2.23, "Pt": -0.74}, "cells": [{"contact_face": "(111)", "contact_strains_percent": [7.0, 7.0], "area_angstrom2": 32.8, "formula": "C32Er5Pt18Si37", "electron_barrier_eV": 1.16, "hole_barrier_eV": 1.98, "interface_energy_J_per_m2": 0.98, "rough_electron_barrier_at_the_opposite_face_eV": 1.7, "k_mesh": [6, 6, 1], "largest_force_eV_per_angstrom": 0.071, "relaxation_settled": true, "thickest_mixed_layer_angstrom": 1.5, "contact_atoms": 23, "contact_atoms_over_3.6_angstrom_from_the_semiconductors": 8, "structure_from_the_learned_potential": {"lattice_angstrom": [[6.152, 0.0, 0.0], [3.076, 5.327, 0.0], [-1.782, -1.048, 35.567]], "species": ["Pt", "Er", "Pt", "Pt", "Si", "Er", "Pt", "Pt", "Pt", "Si", "Si", "Si", "Si", "C", "C", "C", "C", "Si", "Si", "Si", "Si", "C", "C", "C", "C", "Si", "Si", "Si", "Si", "C", "C", "C", "C", "Si", "Si", "Si", "Si", "C", "C", "C", "C", "Si", "Si", "Si", "Si", "C", "C", "C", "C", "Si", "Si", "Si", "Si", "C", "C", "C", "C", "Si", "Si", "Si", "Si", "C", "C", "C", "C", "Si", "Si", "Si", "Si", "C", "C", "C", "C", "Si", "Si", "Si", "Si", "Pt", "Pt", "Pt", "Pt", "Pt", "Pt", "Er", "Pt", "Er", "Pt", "Pt", "Pt", "Er", "Pt", "Pt"], "cartesian_positions_angstrom": [[1.574, 0.92, -15.722], [6.414, 3.707, -15.35], [5.009, 0.954, -15.396], [3.328, 3.878, -15.397], [3.148, 1.832, -14.316], [0.721, 0.426, -13.082], [4.825, 2.796, -12.802], [3.667, 0.12, -12.741], [1.928, 3.13, -12.734], [6.187, 5.331, -10.446], [4.651, 2.69, -10.445], [1.556, 2.696, -10.44], [9.159, 5.293, -10.318], [1.531, 0.886, -9.855], [6.178, 3.57, -9.763], [4.596, 0.921, -9.725], [3.092, 3.527, -9.724], [1.534, 0.888, -7.903], [6.16, 3.56, -7.878], [4.606, 0.898, -7.851], [3.078, 3.545, -7.85], [6.156, 1.781, -7.261], [4.618, 4.446, -7.26], [3.062, 1.771, -7.244], [7.693, 4.445, -7.247], [3.07, 1.774, -5.348], [4.616, 4.445, -5.357], [6.156, 1.779, -5.358], [7.691, 4.442, -5.352], [4.615, 0.891, -4.723], [6.152, 3.554, -4.723], [1.536, 0.888, -4.718], [3.078, 3.553, -4.723], [4.614, 0.888, -2.832], [6.152, 3.552, -2.832], [1.538, 0.888, -2.832], [3.076, 3.552, -2.832], [0.0, 0.0, -2.209], [7.69, 2.664, -2.209], [6.152, 5.327, -2.209], [4.614, 2.664, -2.209], [0.0, 0.0, -0.315], [7.69, 2.664, -0.315], [6.152, 5.327, -0.315], [4.614, 2.664, -0.315], [4.614, 0.888, 0.315], [6.152, 3.552, 0.315], [1.538, 0.888, 0.315], [3.076, 3.552, 0.315], [4.614, 0.888, 2.203], [6.152, 3.552, 2.203], [1.538, 0.888, 2.203], [3.076, 3.552, 2.203], [3.076, 1.776, 2.826], [4.614, 4.44, 2.826], [6.152, 1.776, 2.826], [7.69, 4.44, 2.826], [3.08, 1.778, 4.714], [4.613, 4.434, 4.714], [6.147, 1.778, 4.714], [7.689, 4.439, 4.728], [4.614, 0.89, 5.368], [6.148, 3.549, 5.369], [1.538, 0.887, 5.319], [3.078, 3.549, 5.369], [1.536, 0.886, 7.177], [6.151, 3.549, 7.261], [4.614, 0.885, 7.261], [3.075, 3.55, 7.262], [3.057, 0.008, 7.859], [1.537, 2.642, 7.859], [0.017, 0.008, 7.861], [4.612, 2.66, 7.914], [2.815, 0.156, 9.724], [1.54, 2.357, 9.724], [0.267, 0.156, 9.726], [4.614, 2.659, 9.784], [2.968, 3.616, 11.107], [6.259, 3.614, 11.104], [4.615, 0.757, 11.109], [2.945, 0.064, 13.258], [1.531, 2.512, 13.255], [0.119, 0.066, 13.274], [4.615, 2.663, 13.424], [6.181, 1.759, 15.604], [7.683, 4.428, 15.451], [3.017, 1.737, 15.561], [4.619, 4.467, 15.609], [3.124, 3.453, 17.786], [1.569, 0.9, 17.868], [6.142, 3.538, 17.854], [4.559, 0.97, 17.785]]}, "structure_relaxed_in_r2scan": {"lattice_angstrom": [[6.152, 0.0, 0.0], [3.076, 5.327, 0.0], [-1.817, -1.063, 35.443]], "species": ["Pt", "Er", "Pt", "Pt", "Si", "Er", "Pt", "Pt", "Pt", "Si", "Si", "Si", "Si", "C", "C", "C", "C", "Si", "Si", "Si", "Si", "C", "C", "C", "C", "Si", "Si", "Si", "Si", "C", "C", "C", "C", "Si", "Si", "Si", "Si", "C", "C", "C", "C", "Si", "Si", "Si", "Si", "C", "C", "C", "C", "Si", "Si", "Si", "Si", "C", "C", "C", "C", "Si", "Si", "Si", "Si", "C", "C", "C", "C", "Si", "Si", "Si", "Si", "C", "C", "C", "C", "Si", "Si", "Si", "Si", "Pt", "Pt", "Pt", "Pt", "Pt", "Pt", "Er", "Pt", "Er", "Pt", "Pt", "Pt", "Er", "Pt", "Pt"], "cartesian_positions_angstrom": [[1.607, 0.937, -15.677], [6.448, 3.731, -15.326], [5.033, 0.976, -15.361], [3.355, 3.886, -15.361], [3.174, 1.843, -14.272], [0.704, 0.416, -13.08], [4.86, 2.813, -12.814], [3.672, 0.118, -12.728], [1.933, 3.136, -12.725], [6.173, 5.326, -10.433], [4.646, 2.685, -10.442], [1.545, 2.688, -10.432], [9.143, 5.28, -10.35], [1.516, 0.878, -9.857], [6.169, 3.564, -9.757], [4.59, 0.918, -9.733], [3.088, 3.519, -9.732], [1.526, 0.883, -7.906], [6.156, 3.556, -7.881], [4.602, 0.897, -7.863], [3.076, 3.54, -7.863], [6.151, 1.778, -7.255], [4.614, 4.441, -7.255], [3.058, 1.767, -7.239], [7.692, 4.443, -7.243], [3.068, 1.772, -5.351], [4.614, 4.442, -5.358], [6.153, 1.776, -5.358], [7.689, 4.44, -5.355], [4.612, 0.889, -4.72], [6.15, 3.552, -4.721], [1.534, 0.886, -4.715], [3.076, 3.551, -4.72], [4.614, 0.888, -2.832], [6.152, 3.552, -2.832], [1.538, 0.888, -2.832], [3.076, 3.552, -2.832], [0.0, 0.0, -2.209], [7.69, 2.664, -2.209], [6.152, 5.327, -2.209], [4.614, 2.664, -2.209], [0.0, 0.0, -0.315], [7.69, 2.664, -0.315], [6.152, 5.327, -0.315], [4.614, 2.664, -0.315], [4.614, 0.888, 0.315], [6.152, 3.552, 0.315], [1.538, 0.888, 0.315], [3.076, 3.552, 0.315], [4.614, 0.888, 2.203], [6.152, 3.552, 2.203], [1.538, 0.888, 2.203], [3.076, 3.552, 2.203], [3.076, 1.776, 2.826], [4.614, 4.44, 2.826], [6.152, 1.776, 2.826], [7.69, 4.44, 2.826], [3.081, 1.778, 4.718], [4.614, 4.434, 4.718], [6.147, 1.778, 4.718], [7.69, 4.439, 4.731], [4.614, 0.891, 5.366], [6.148, 3.549, 5.367], [1.538, 0.887, 5.32], [3.079, 3.549, 5.366], [1.538, 0.887, 7.18], [6.147, 3.548, 7.266], [4.613, 0.891, 7.265], [3.079, 3.548, 7.265], [3.06, 0.007, 7.852], [1.537, 2.644, 7.852], [0.015, 0.007, 7.852], [4.612, 2.662, 7.915], [2.844, 0.136, 9.726], [1.541, 2.394, 9.726], [0.234, 0.134, 9.726], [4.61, 2.659, 9.807], [2.978, 3.61, 11.133], [6.246, 3.604, 11.125], [4.617, 0.77, 11.133], [2.973, 0.045, 13.281], [1.529, 2.547, 13.281], [0.108, 0.059, 13.295], [4.617, 2.662, 13.428], [6.179, 1.766, 15.576], [7.688, 4.434, 15.45], [3.029, 1.744, 15.531], [4.622, 4.462, 15.577], [3.139, 3.442, 17.742], [1.575, 0.905, 17.788], [6.13, 3.534, 17.807], [4.555, 0.99, 17.742]]}}], "notes_on_the_results": {"notes": ["in its cell the two crystals have mixed, so the interface isn't abrupt: the barrier there is that of the mixed layer found, and not of the contact's own crystal and face, and the interface energy includes the heat of that reaction, as far as this thin cell and short search let it go", "the search could add or remove atoms at the chemical potentials given, as if from a reservoir, and the interface energy includes what that gained; had the two crystals been their only source, with pure elements left over, the same cells would give 1.96 J/m², or less if those elements reacted in turn", "the bulk lattices, and any relaxation that isn't's, with its printed forces, are from older builds, which hold a lanthanide's 4f shell in the core by other PAW files: pslibrary's, with an added f projector"]}, "run_times": ["structure search with the learned potential PET-MAD (92 atoms): 526 s on 16 vCPUs (AMD EPYC).", "r²SCAN relaxation in our DFT code (92 atoms): 275 s on 16 vCPUs (Intel Xeon).", "r²SCAN single point of a contact's cell in our DFT code (92 atoms): 61 s on 16 vCPUs (AMD EPYC).", "r²SCAN single point of the bulk semiconductor in our DFT code (8 atoms): 5 s on 16 vCPUs (AMD EPYC).", "r²SCAN single points of the bulk references in our DFT code, 4 runs (2 to 8 atoms): 4 to 26 s each on 8 vCPUs (AMD EPYC, Intel Xeon).", "r²SCAN single points of the bulk references in our DFT code, 2 runs (1 to 2 atoms): 3 to 4 s each on 16 vCPUs (AMD EPYC)."]}